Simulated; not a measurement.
{"formula": "Rb3AlF7", "space_group": "P4/mbm", "property": "orbital make-up of the electronic states", "method": {"name": "r²SCAN, with Löwdin's projections of the states", "program": "our DFT code", "known_error": "In our tests on 61 crystals, our DFT code and VASP agreed within 0.05 eV on a centre and 1 point on a share nine times in ten, but another choice of orbitals often changes a share by 10 to 60% of itself, and typically moves a centre by 0.1 eV, or by 0.3 for an early metal's d and 0.7 for a metal's p."}, "notes": ["Our DFT code projects the states on free atoms' orbitals, made orthogonal by Löwdin's method, and our own script averages over energy, so counts and shares are approximate.", "A shell's centre is the mean energy of the middle 80% of its filled states, over all its element's atoms, and its marks are the means around their 10% and 90% points. Its count includes its share of the bonds, so a formally empty shell has one too.", "What a shell has below the lowest energy that is counted, as in the 2s bands of N, O and F, is left out, so its count can be short.", "Energies are from the Fermi level, and states are counted down to −12 eV, or −17 for Rb 4p. A shell may have gaps between its marks, so its centre is a mean and needn't be a level. Weight in a distant band can pull a mark far out, and the centre too.", "Densities of states are of both spins, and are converged to about 5%, except beside narrow peaks and in dips. Those at the Fermi level are averaged over about 0.1 eV, so beside a steep edge they take in its tail.", "The empty d shell of Rb isn't projected on, though those of Ca, Sr and Ba are. So the other atoms' figures take in part of that weight, and can read up to about a fifth higher than they would beside one of those three.", "The rest of the states lies in shells that aren't named, such as most elements' outer s, or in no orbital, as between the atoms. Most metals' empty p shells aren't projected on, so their neighbours' counts and shares take in part of that weight.", "These states are calculated without spin–orbit coupling, which would split Rb 4p.", "The remaining notes are on the crystal's structure and ground state.", "r²SCAN can give a metal moments that are too large, or that the real one lacks, and can choose the wrong order."], "caution": "The crystal's structure or ground state is in some doubt; see the notes after the results.", "structure": {"cell": {"a": 7.901, "c": 5.917}, "sites": [["Rb", "2a", 0, 0, 0], ["Rb", "4h", 0.1863, 0.6863, 0.5], ["Al", "2d", 0, 0.5, 0], ["F", "2b", 0, 0, 0.5], ["F", "4g", 0.1606, 0.6606, 0], ["F", "8k", 0.3883, 0.8883, 0.2204]], "relaxed_in": "r²SCAN", "starting_structure": "a calculated one from the Alexandria database"}, "values": {"filled_shells": {"Rb 4p": {"electrons_per_atom": 6.0, "centre_eV": -6.72, "lower_mark_eV": -7.0, "upper_mark_eV": -6.3}, "Al 3p": {"electrons_per_atom": 0.5, "centre_eV": -2.72, "lower_mark_eV": -4.8, "upper_mark_eV": -1.9}, "F 2p": {"electrons_per_atom": 5.7, "centre_eV": -1.27, "lower_mark_eV": -3.0, "upper_mark_eV": -0.3}}, "states_at_the_fermi_level_per_eV_per_atom": 0.96, "mean_states_per_eV_per_atom_in_ranges_from_the_fermi_level": {"−1.5 to 0 eV": 1.54, "−0.3 to 0 eV": 1.32, "0 to 0.3 eV": 0.3, "0 to 1.5 eV": 0.06}, "shares_at_the_fermi_level_percent": {"F 2p": 98, "the rest": 2}, "states_at_the_fermi_level_per_eV_per_atom_of_its_element": {"Al 3p": 0.002, "F 2p": 1.48}}, "ground_state": {"method": "r²SCAN", "program": "our DFT code", "energy_above_hull_meV_per_atom": 56, "magnetic_order": "ferromagnetic", "kind_of_order_is_decided_in_this_method": false}, "notes_on_the_results": {"notes": ["Within 1.5 eV of the Fermi level the density of states, per eV and atom and averaged over about 0.1 eV, is highest (2.50) at −0.75 eV. It stays above half of that from −1.03 to −0.12 eV. Within 1.5 eV of the Fermi level it is lowest (0.000) at the upper end of that range.", "The remaining notes are on the crystal's structure and ground state.", "The magnetic order is undecided, since the lowest states are too close to rank with confidence.", "The ground state's Fermi level lies less than 0.1 eV below a gap of about 7.8 eV, with 2 holes between them for every 22 atoms. The crystal's carriers and moments are those of holes in its anions' p bands. A functional without exact exchange spreads such holes too far, and so can a hybrid on the same symmetric structure. A real crystal would probably trap them, on single anions or in bonds between two, and not be a magnetic metal."]}, "run_times": {"this_property": ["Our DFT code, r²SCAN single point with density of states (22 atoms, 150 k-points, 891-point k-mesh for the density of states, spin-polarised): 1.7 min on 16 vCPUs (Intel Xeon)."]}}